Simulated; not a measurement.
{"formula": "SrSnO3", "space_group": "Cmcm", "property": "point defect", "of": {"defect": "La on Sr's site"}, "method": {"name": "r²SCAN supercell at one k-point, searched from several starting structures in PBEsol, corrected for its size, and set against HSE06's band edges", "program": "VASP 6.6.1, with our DFT code for the band edges and the permittivity, and pydefect 0.10.1 for the correction"}, "notes": ["Charges from +1 to −1 were calculated, in a supercell of 50 atoms whose images lie 9.5 Å apart. There, at one mean-value k-point, away from Γ, VASP relaxed eleven defect structures with PBEsol, and then, with r²SCAN, the best at each charge that the defect held. A relaxation stops, often at its first step in the second functional, once it is predicted to gain under 4 meV more in the first or 8 meV in the second, and that gain is counted. One that runs out of steps may have up to 50 meV left. The size correction (after Kumagai and Oba) uses a static permittivity of 11.0 to 13.3 by axis.", "The remaining notes are on the crystal's structure and ground state.", "The gap in r²SCAN is typically 20 to 30% too narrow, by our tests."], "caution": "Some of these results are doubtful; see the notes after them.", "values": {"host_band_gap_eV": 4.13, "stable_charges": [1, 0], "transition_levels": [{"charges": "+1/0", "above_valence_band_eV": 4.09, "below_conduction_band_eV": 0.03, "kind": "shallow donor"}], "formation_energy_with_fermi_level_at_valence_band_top_eV": {"+1": -2.72, "0": 1.37}, "formation_energy_with_fermi_level_in_mid_gap_eV": -0.66, "growth_for_these_energies": {"favours_the_defect": "most", "chemical_potentials_from_elements_at_0_K_eV": {"La": -5.42, "Sr": -3.59}, "in_equilibrium_with": ["the phases into which the crystal would decompose, in its place", "elemental Sn", "solid Sr₃Sn₂O₇ from the Materials Project", "solid Sr₂Sn₃O₈ (structure by analogy)", "solid La₂Sn₂O₇ from the Materials Project"]}}, "structure": {"cell": {"a": 3.187, "b": 10.78, "c": 7.706}, "sites": [["Sr", "4c", 0, 0.2562, 0.25], ["Sn", "4a", 0, 0, 0], ["O", "4c", 0, 0.9337, 0.25], ["O", "8f", 0, 0.3748, 0.5489]], "relaxed_in": "r²SCAN", "starting_structure": "a calculated one from the Alexandria database"}, "ground_state": {"method": "r²SCAN", "program": "our DFT code", "energy_above_hull_meV_per_atom": 68, "magnetic_order": "none"}, "notes_on_the_results": {"notes": ["Aligned by the mean electrostatic potential, HSE06's valence-band top lies 0.84 eV below r²SCAN's, and its conduction-band bottom 0.14 eV above r²SCAN's, whose gap is 3.15 eV with the supercell's settings. These values leave out spin–orbit coupling, which hardly changes the ground state's gap. Unless it is said below, a deep level stays put while those edges move, so its depth changes by that edge's shift.", "The level (+1/0) is shallow: no deeper state of its electron was found by a search that began in PBEsol, and a hydrogen-like model with a calculated band mass of 0.34 free-electron masses binds it by roughly 0.034 eV.", "At a charge of +1, it has 8 O at 2.43 to 2.59 Å, where Sr had 8 O at 2.49 to 2.63 Å.", "These energies put the crystal 29 meV per atom above its competing phases of other formulas, which is within the functional's error, so it is taken as level with them, which narrows the chemical potentials' range or fixes them.", "Where La has a partly filled d or f shell, its levels are less sure, since r²SCAN misplaces such a shell. At a charge of −1 the extra electrons spread widely from each of the search's usual starting structures that settled in PBEsol, whose conduction band lies too low. So four distorted starting structures were relaxed again at a k-point where that band lies 0.61 eV higher. The lowest structure that kept those electrons localised was relaxed in r²SCAN at the usual k-point, and kept them there too.", "With the Fermi level at the valence-band top, the formation energy is 6.51 eV at a charge of −1. By these runs that charge is never stable, and in a larger cell the defect may not keep it.", "O₂ is taken as no richer than at 1000 K and 1 bar, and all else is at 0 K. With the Fermi level less than 2.72 eV above the valence-band top its energy is below zero, so it would form until it had pushed the Fermi level back.", "Only the nearest neighbours are listed, so longer bonds may be left out. HSE06 often makes so wide a gap too narrow, by a few tenths of an eV or, in the widest, by over 2 eV, so levels may lie further from one edge or both than is given, and one just inside the true gap may be missed. The edges' error also passes into the formation energies of charged states, and of those with a shallow or localised carrier.", "The remaining notes are on the crystal's structure and ground state.", "The crystal lies 68 meV per atom above another structure of this formula, a measured one (COD 9014162) in space group Pnma."], "on_the_method": {"known_error": "Twenty donors' levels were 0.15 eV from measured ones on average, but the seven deeper than 0.1 eV were 0.4 off and the worst 1.4; formation energies were 0.5 eV off for Schottky and Frenkel pairs, nearly all in halides, and a like calculation of neutral oxygen vacancies was 0.8 eV off."}}, "run_times": {"this_property": ["Our DFT code, r²SCAN single point (10 atoms, 80 k-points): 4 s on 4 vCPUs (AMD EPYC).", "Our DFT code, HSE06 single point with band energies (10 atoms, 48 k-points, bands at 1 k-point): 31 s on 16 vCPUs (Intel Xeon).", "Our DFT code, r²SCAN single point with band energies (10 atoms, 144 k-points, bands at 4 k-points): 9 s on 4 vCPUs (Intel Xeon).", "Our DFT code, r²SCAN DFPT Γ-point phonons, permittivity and Born charges with their ground state (10 atoms, 80 k-points, further k-points of its own for the field's response): 31 s on 16 vCPUs (Intel Xeon).", "pydefect, finite-size charge corrections, 17 runs: 1 to 2 s each on 4 vCPUs (AMD EPYC), summing to 27 s.", "Its runs, timed or not, include those on the perfect crystal, and any on an element, but not those behind its hull of competing phases."]}}